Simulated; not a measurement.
{"formula": "Mn4SiO4(TeO3)Br2", "space_group": "P2_1/m", "property": "effective masses", "method": {"name": "r²SCAN+U+rVV10 without spin–orbit coupling or phonons, as the bare bands' conductivity masses, averaged over each edge's carriers at 300 K", "program": "The DFT code and BoltzTraP2 26.3.1"}, "notes": ["The layers lie in the ab plane.", "A carrier's mass is the harmonic mean over directions.", "The distance to the next band is the least at one k-point, among the states within 0.1 eV of the edge.", "The masses are averaged over magnetic domains.", "Spin–orbit coupling on its heavy atoms can change the masses markedly.", "The moments are held in their order, which a real crystal may have lost at 300 K. Another order, even of nearly the same energy, can halve or double a heavy mass.", "These masses can depend strongly on the U, and with the same U two codes differed by a quarter in one of our tests. Real carriers in such a crystal may hop as small polarons, which are left out.", "The remaining notes are on the crystal's structure and ground state.", "In our tests on oxides of divalent Mn or Ni, the gap in r²SCAN with a U was mostly too narrow, by up to 1.8 eV.", "r²SCAN+U+rVV10 can choose the wrong magnetic order, or give one to a crystal that really has none."], "caution": "Some of these results are doubtful; see the notes after them.", "structure": {"cell": {"a": 5.546, "b": 6.452, "c": 12.788, "beta": 93.67}, "sites": [["Mn", "2e", 0.0407, 0.25, 0.3218], ["Mn", "2e", 0.1495, 0.25, 0.8338], ["Mn", "4f", 0.3565, 0.0047, 0.133], ["Si", "2e", 0.8448, 0.25, 0.061], ["O", "2e", 0.1206, 0.25, 0.1143], ["O", "2e", 0.4909, 0.25, 0.7642], ["O", "2e", 0.848, 0.25, 0.9323], ["O", "4f", 0.1048, 0.5475, 0.2726], ["O", "4f", 0.2934, 0.5363, 0.9091], ["Te", "2e", 0.7051, 0.25, 0.652], ["Br", "2e", 0.1545, 0.25, 0.5196], ["Br", "2e", 0.5764, 0.25, 0.3233]], "relaxed_in": "r²SCAN+U+rVV10 (U = 1.7 eV on Mn)", "starting_structure": "a measured one from the Crystallography Open Database"}, "values": {"electron_mass_mₑ": 12, "electron_masses_by_direction_mₑ": {"at 3° from a": 7.6, "along b": 12, "at 3° from the normal to the ab plane": 28}, "electron_mass_within_layers_mₑ": 9.4, "electron_density_of_states_mass_mₑ": 9.3, "effective_density_of_conduction_states_at_300_K_per_cm3": 7.2e+20, "distance_to_the_next_conduction_band_of_its_spin_eV": 0.0, "hole_mass_mₑ": 9.5, "hole_masses_by_direction_mₑ": {"at 4° from a": 5.6, "along b": 9.1, "at 4° from the normal to the ab plane": 35}, "hole_mass_within_layers_mₑ": 7.0, "hole_density_of_states_mass_mₑ": 11, "effective_density_of_valence_states_at_300_K_per_cm3": 9e+20, "distance_to_the_next_valence_band_of_its_spin_eV": 0.0}, "ground_state": {"method": "r²SCAN+U+rVV10", "program": "dft", "energy_above_hull_meV_per_atom": 0, "magnetic_order": "antiferromagnetic"}, "notes_on_the_results": {"notes": ["The magnetic cell is twice as large as the crystal's primitive cell. That folds the bands, so the next band can be the same one, brought from another wavevector.", "The remaining notes are on the crystal's structure and ground state.", "In its magnetic order, a distortion strains the crystal by up to 0.2% and shifts atoms by up to 0.02 Å, which is averaged out in the structure that is given."], "on_the_method": {"known_error": "We have no test on magnets or on bands as narrow as its electrons' and holes', whose masses depend strongly on the functional and the U, and whose real carriers often hop as small polarons."}}, "run_times": {"this_property": ["r²SCAN+U+rVV10 single point with band energies, 10 runs (60 atoms, 48 k-points, spin-polarised): from 77 s (bands at 1 k-point) to 8.8 min (bands at 131 k-points) on 16 vCPUs (AMD EPYC), summing to 54 min.", "BoltzTraP2, band interpolation and Boltzmann transport (60 atoms, 22 bands, 507 irreducible k-points): 5 s on 4 vCPUs (Intel Xeon).", "Together these used 14 vCPU-hours."]}}